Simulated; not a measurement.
{"series": "recombinative desorption, as the site's atoms change (reaction: Cl* + H* → HCl(g); crystal: Si; face: (110); cover of the other sites: H; site: two top atoms that face each other across a trough)", "what_changes": "the site's atoms", "about": "These values are gathered from the members' own records, and the series may have further members that aren't given here. A pair of members is compared in the methods that have both. The methods disagree on it if two put it in opposite orders, each by more than any stated margin, and it's otherwise too close to tell if one is within that margin. Signs are counted likewise. A percentage is null where the mean size is within the margin. Agreement between methods doesn't show that they're right.", "quantities": [{"quantity": "the barrier from the lowest earlier minimum on the surface to the saddle, in eV", "methods_and_checks": ["Plane-wave PAW DFT on slabs in the DFT code, with no zero-point terms. A learned potential proposed the structures, r²SCAN+rVV10 converged them, and any other method is a single point on those. This sort of step missed our check against measurements. Against 6 measured barriers to the desorption of H₂ from Si, Ge and diamond, and of HCl and HBr from Ge, with zero-point terms added and the lowest of our mechanisms for each, r²SCAN+rVV10 was off by 0.33 eV on average (15% of their mean size), and too high in 4. On the same structures the error was 0.34 eV (15%) in HSE06-D3(BJ), 0.43 eV (19%) in rev-vdW-DF2, 0.49 eV (21%) in RPBE. Of 8 differences over 0.3 eV between those cases, r²SCAN+rVV10 had the right sign in 8, and was off by 0.63 eV (39%) on average. Most of the references rest on desorption peaks with an assumed prefactor, and are uncertain by about 15%. The largest misses, on diamond, are each for one mechanism. RPBE has no dispersion term, so can put a state that dispersion binds, as it does a large adsorbed molecule, far too high. The methods' agreement is therefore also counted without it."], "members": [{"member": "at two top atoms that face each other across a trough (Ge–Cl and Ge–H)", "note": "No path was found."}, {"member": "at two top atoms that face each other across a trough (Si–Cl and Ge–H)", "r²SCAN+rVV10": 2.68, "HSE06-D3(BJ)": 2.71, "rev-vdW-DF2": 2.45, "RPBE": 2.39}, {"member": "at two top atoms that face each other across a trough (Si–Cl and Si–H)", "r²SCAN+rVV10": 2.96, "HSE06-D3(BJ)": 2.96, "rev-vdW-DF2": 2.76, "RPBE": 2.71}], "agreement": {"margin": 0.03, "all methods but RPBE": {"on_each_member's_sign": {"agree": 2, "disagree": 0}, "on_each_pair's_order": {"agree": 1, "disagree": 0}}, "all methods": {"on_each_member's_sign": {"agree": 2, "disagree": 0}, "on_each_pair's_order": {"agree": 1, "disagree": 0}}, "HSE06-D3(BJ) against r²SCAN+rVV10": {"on_each_member's_sign": {"agree": 2, "disagree": 0}, "on_each_pair's_order": {"agree": 1, "disagree": 0}, "mean_difference": 0.015, "mean_absolute_difference_as_percent_of_the_mean_size": 0.5, "mean_absolute_difference_in_changes_between_members_as_percent_of_their_mean_size": 10.7}, "rev-vdW-DF2 against r²SCAN+rVV10": {"on_each_member's_sign": {"agree": 2, "disagree": 0}, "on_each_pair's_order": {"agree": 1, "disagree": 0}, "mean_difference": -0.215, "mean_absolute_difference_as_percent_of_the_mean_size": 7.6, "mean_absolute_difference_in_changes_between_members_as_percent_of_their_mean_size": 10.7}, "RPBE against r²SCAN+rVV10": {"on_each_member's_sign": {"agree": 2, "disagree": 0}, "on_each_pair's_order": {"agree": 1, "disagree": 0}, "mean_difference": -0.27, "mean_absolute_difference_as_percent_of_the_mean_size": 9.6, "mean_absolute_difference_in_changes_between_members_as_percent_of_their_mean_size": 14.3}}}, {"quantity": "the largest rise on the whole way from the reactants to the products, any desorption included, in eV", "methods_and_checks": ["Plane-wave PAW DFT on slabs in the DFT code, with no zero-point terms. A learned potential proposed the structures, r²SCAN+rVV10 converged them, and any other method is a single point on those. This sort of step missed our check against measurements. Against 6 measured barriers to the desorption of H₂ from Si, Ge and diamond, and of HCl and HBr from Ge, with zero-point terms added and the lowest of our mechanisms for each, r²SCAN+rVV10 was off by 0.33 eV on average (15% of their mean size), and too high in 4. On the same structures the error was 0.34 eV (15%) in HSE06-D3(BJ), 0.43 eV (19%) in rev-vdW-DF2, 0.49 eV (21%) in RPBE. Of 8 differences over 0.3 eV between those cases, r²SCAN+rVV10 had the right sign in 8, and was off by 0.63 eV (39%) on average. Most of the references rest on desorption peaks with an assumed prefactor, and are uncertain by about 15%. The largest misses, on diamond, are each for one mechanism. RPBE has no dispersion term, so can put a state that dispersion binds, as it does a large adsorbed molecule, far too high. The methods' agreement is therefore also counted without it."], "members": [{"member": "at two top atoms that face each other across a trough (Ge–Cl and Ge–H)", "note": "No path was found."}, {"member": "at two top atoms that face each other across a trough (Si–Cl and Ge–H)", "r²SCAN+rVV10": 2.84, "HSE06-D3(BJ)": 2.87, "rev-vdW-DF2": 2.75, "RPBE": 2.39}, {"member": "at two top atoms that face each other across a trough (Si–Cl and Si–H)", "r²SCAN+rVV10": 3.12, "HSE06-D3(BJ)": 3.13, "rev-vdW-DF2": 3.07, "RPBE": 2.71}], "agreement": {"margin": 0.03, "all methods but RPBE": {"on_each_member's_sign": {"agree": 2, "disagree": 0}, "on_each_pair's_order": {"agree": 1, "disagree": 0}}, "all methods": {"on_each_member's_sign": {"agree": 2, "disagree": 0}, "on_each_pair's_order": {"agree": 1, "disagree": 0}}, "HSE06-D3(BJ) against r²SCAN+rVV10": {"on_each_member's_sign": {"agree": 2, "disagree": 0}, "on_each_pair's_order": {"agree": 1, "disagree": 0}, "mean_difference": 0.02, "mean_absolute_difference_as_percent_of_the_mean_size": 0.7, "mean_absolute_difference_in_changes_between_members_as_percent_of_their_mean_size": 7.1}, "rev-vdW-DF2 against r²SCAN+rVV10": {"on_each_member's_sign": {"agree": 2, "disagree": 0}, "on_each_pair's_order": {"agree": 1, "disagree": 0}, "mean_difference": -0.07, "mean_absolute_difference_as_percent_of_the_mean_size": 2.3, "mean_absolute_difference_in_changes_between_members_as_percent_of_their_mean_size": 14.3}, "RPBE against r²SCAN+rVV10": {"on_each_member's_sign": {"agree": 2, "disagree": 0}, "on_each_pair's_order": {"agree": 1, "disagree": 0}, "mean_difference": -0.43, "mean_absolute_difference_as_percent_of_the_mean_size": 14.4, "mean_absolute_difference_in_changes_between_members_as_percent_of_their_mean_size": 14.3}}}, {"quantity": "the reaction energy, in eV", "methods_and_checks": ["Plane-wave PAW DFT on slabs in the DFT code, with no zero-point terms. A learned potential proposed the structures, r²SCAN+rVV10 converged them, and any other method is a single point on those. This sort of step missed our check against measurements. Against 6 measured barriers to the desorption of H₂ from Si, Ge and diamond, and of HCl and HBr from Ge, with zero-point terms added and the lowest of our mechanisms for each, r²SCAN+rVV10 was off by 0.33 eV on average (15% of their mean size), and too high in 4. On the same structures the error was 0.34 eV (15%) in HSE06-D3(BJ), 0.43 eV (19%) in rev-vdW-DF2, 0.49 eV (21%) in RPBE. Of 8 differences over 0.3 eV between those cases, r²SCAN+rVV10 had the right sign in 8, and was off by 0.63 eV (39%) on average. Most of the references rest on desorption peaks with an assumed prefactor, and are uncertain by about 15%. The largest misses, on diamond, are each for one mechanism. RPBE has no dispersion term, so can put a state that dispersion binds, as it does a large adsorbed molecule, far too high. The methods' agreement is therefore also counted without it."], "members": [{"member": "at two top atoms that face each other across a trough (Ge–Cl and Ge–H)", "r²SCAN+rVV10": 2.4, "HSE06-D3(BJ)": 2.45, "rev-vdW-DF2": 2.29, "RPBE": 1.85}, {"member": "at two top atoms that face each other across a trough (Si–Cl and Ge–H)", "r²SCAN+rVV10": 2.84, "HSE06-D3(BJ)": 2.87, "rev-vdW-DF2": 2.75, "RPBE": 2.29}, {"member": "at two top atoms that face each other across a trough (Si–Cl and Si–H)", "r²SCAN+rVV10": 3.12, "HSE06-D3(BJ)": 3.13, "rev-vdW-DF2": 3.07, "RPBE": 2.61}], "agreement": {"margin": 0.03, "all methods but RPBE": {"on_each_member's_sign": {"agree": 3, "disagree": 0}, "on_each_pair's_order": {"agree": 3, "disagree": 0}}, "all methods": {"on_each_member's_sign": {"agree": 3, "disagree": 0}, "on_each_pair's_order": {"agree": 3, "disagree": 0}}, "HSE06-D3(BJ) against r²SCAN+rVV10": {"on_each_member's_sign": {"agree": 3, "disagree": 0}, "on_each_pair's_order": {"agree": 3, "disagree": 0}, "mean_difference": 0.03, "mean_absolute_difference_as_percent_of_the_mean_size": 1.1, "mean_absolute_difference_in_changes_between_members_as_percent_of_their_mean_size": 5.6}, "rev-vdW-DF2 against r²SCAN+rVV10": {"on_each_member's_sign": {"agree": 3, "disagree": 0}, "on_each_pair's_order": {"agree": 3, "disagree": 0}, "mean_difference": -0.0833, "mean_absolute_difference_as_percent_of_the_mean_size": 3.0, "mean_absolute_difference_in_changes_between_members_as_percent_of_their_mean_size": 8.3}, "RPBE against r²SCAN+rVV10": {"on_each_member's_sign": {"agree": 3, "disagree": 0}, "on_each_pair's_order": {"agree": 3, "disagree": 0}, "mean_difference": -0.537, "mean_absolute_difference_as_percent_of_the_mean_size": 19.3, "mean_absolute_difference_in_changes_between_members_as_percent_of_their_mean_size": 5.6}}}]}